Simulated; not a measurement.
{"film": "amorphous Ga–Zn oxide (Ga:Zn = 1:1)", "defect": "an added water molecule", "series": "Water molecules in amorphous Ga–Zn oxide (Ga:Zn = 1:1), from site to site", "method": "Plane-wave PAW DFT in our DFT code, at the one k-point (¼, ¼, ¼) and at the film's own fixed lattice. r²SCAN found the structures, with the middle of a smooth cutoff at 330 eV in the searches and then at 540 eV. HSE06, DD-PBE0 and HISS are single points at those structures, at 510 eV. DD-PBE0 has 1/ε∞ = 0.306 of exact exchange, by the film's calculated ε∞, and HISS is a double range-separated hybrid. An even number of electrons was relaxed without spin, and then tested for a lower magnetic state in r²SCAN, but not in the hybrids. \"HSE06, relaxed\" is no single point, but has each structure converged again in HSE06. At each charge DFT relaxed starting structures about the site. Where a first round of those gave a form of the wanted sort, with an even number of electrons, a learned potential proposed more. The lowest form of that sort was taken, which needn't be the lowest in the cell. Where hops were searched, it then settled, step by step, into any lower minimum that it reaches with its charge kept, either over less than 0.2 eV or, if that minimum is no hop away, by a way no higher than its lowest hop. The film wasn't annealed about it. Only the neutral molecule was searched, whole or split into two hydroxyls. For those, each H in turn was also tried on every O within 6 Å of the chosen one, so they needn't be neighbours. The first starts lay within about 3.5 Å of the chosen O, and were followed wherever they relaxed to. No dispersion correction was added, which would lower a molecule's energy in the film. Its turning and rattling are treated as harmonic vibrations, which is crude in a wide void. A formation energy counts from the free molecule at rest. The edges are from a 2×2×2 mesh through Γ. Electrons that spread over more than a quarter of the atoms are the band's, and give no value. Atoms' charges and spins, lengths and harmonic wavenumbers are r²SCAN's, the last with all but the defect's own atoms held. A free energy adds the ideal gases, those atoms' modes and an O₂'s spin states, less the chosen O's three modes for each O of the film that those atoms include or replace, and no other change in the film's vibrations or edges. To see whether the glass itself had relaxed, each of r²SCAN's forms was undone and relaxed, which can miss a gain. A form one hop away wasn't, and may include one. It's the end of a hop that was recorded, and others may end lower. In, Ga and Zn count as bonded to O, F or N within 2.65, 2.35 and 2.5 Å, and to Cl within 0.35 more. Two anions are bonded within 2.1 Å, or 2.3 with Cl. A metal's count of O leaves out an added O₂. Its bond to O is broken or made if it passes that length by 0.15 Å on both sides. Coordinates are in Å from the middle of the defect's anions, or from the O that has most of a lone hole, as are a form's distances to the chosen site and to other forms. The film's change leaves out any atom that is added or taken out, with its bonds.", "film's_making": "The film is modelled by 8 cubic, periodic and stoichiometric cells of 162 atoms, with no surface and no hydrogen of their own. A learned potential cooled each from a melt, at 10 K/ps from 1,900 to 700 K, at no pressure. r²SCAN relaxed the cells to zero pressure, though a cube keeps a shear stress of about 1 GPa, and aged them: it put a vacancy (neutral, and +2) or a proton at each O, or a hydride beside each metal atom, relaxed, undid that and relaxed again, and kept any form that was over 0.04 eV lower with no O–O or metal–metal bond. A wider search can still find lower ones. A sputtered or ALD film isn't made so, and its structure may differ.", "known_errors": "At 30 sites of ten such defects in three compositions, r²SCAN's search was repeated with up to twice the starts and other random shakes. Of their 55 forms, 51 kept their energy within 0.05 eV. The other four differed by 0.3 to 0.5 eV (20 to 35% of r²SCAN's mean gap), two each way, so a search can miss a lower form. In cells four times as large, relaxed again in r²SCAN at the lower cutoff and with no new search, 55 formation energies moved by 0.13 eV, and 39 levels by 0.12 (root mean squares; both about 9% of that gap). Those of charged added O, of two holes and of two trapped electrons moved by up to 0.5. At the same structures, 16 r²SCAN levels differed in VASP by 0.04 eV, and 47 formation energies by 0.08 (root mean squares; 3 and 6% of that gap).", "lab_check": "No energy or level of this defect in an amorphous film was compared with a measurement, so those and their trends with composition are unchecked. In crystals, the enthalpies of making Zn(OH)₂, GaOOH and In(OH)₃ from their metals' oxides and water vapour were compared with measured ones, at 298 K and with r²SCAN's harmonic modes. HSE06's were 20% off (0.14 eV for each H₂O; a root mean square), within our bar of 0.2 eV, DD-PBE0's 19%, HISS's 18% and r²SCAN's 6%. HSE06's changes between metals were off by 97% of the measured changes (0.2 eV), which misses our bar of 50%, mostly as it binds GaOOH's water too weakly. The other hybrids' were about as far off, and r²SCAN's by 25%.", "cell": {"atoms": "Ga36 Zn36 O90", "side_Å": 12.7, "film's_density_g/cm³": 5.17}, "site": "cell 5, site 101, an O that was chosen beside its cell's widest void", "cell's_gap_eV": {"r²SCAN": 1.92, "HSE06": 3.17, "DD-PBE0": 4.44, "HISS": 4.1, "HSE06, relaxed": 3.19}, "charges": [{"charge": "0", "starting_structures": "172", "it_is": "two hydroxyls", "its_anions": [{"atom": "O", "its_metals_(and_how_many_O_each_has)": "Ga at 1.85 Å (4 O), Zn at 1.99 Å (4 O), Zn at 2.49 Å (5 O)", "Bader_charge_e": -1.3}, {"atom": "O", "its_metals_(and_how_many_O_each_has)": "Ga at 1.98 Å (5 O), Zn at 2.01 Å (3 O), Zn at 2.09 Å (4 O)", "Bader_charge_e": -1.31}], "hydrogen": [{"nearest_O_Å": 1.021, "next_O_Å": 1.54, "between_those_O_Å": 2.54, "nearest_O's_metals": "Ga at 1.98 Å (5 O), Zn at 2.01 Å (3 O), Zn at 2.09 Å (4 O)", "other_H_Å": 3.478, "Bader_charge_e": 0.63}, {"nearest_O_Å": 0.97, "next_O_Å": 2.32, "between_those_O_Å": 2.95, "nearest_O's_metals": "Ga at 1.85 Å (4 O), Zn at 1.99 Å (4 O), Zn at 2.49 Å (5 O)", "other_H_Å": 3.478, "Bader_charge_e": 0.61}], "from_the_chosen_site_Å": 3.87, "film's_change": {"furthest_move": "Zn by 1.32 Å", "move_over_0.5_Å": "3 Zn, 1 Ga and 4 O", "bonds_broken": "1 Ga–O and 5 Zn–O", "bonds_made": "2 Ga–O and 4 Zn–O"}, "its_own_atoms'_wavenumbers_cm⁻¹": [3660, 2651, 1234, 1122, 932, 590, 511, 498, 381, 361, 361, 179], "formation_energy_eV": {"r²SCAN": -1.02, "HSE06": -0.77, "DD-PBE0": -0.85, "HISS": -0.94, "HSE06, relaxed": -0.77}, "to_add_for_a_free_energy_eV": {"against": "0.01 bar of H₂O"}, "lowest_form_of_the_other_sort": {"it_is": "a whole molecule", "its_anions": [{"atom": "O", "its_metals_(and_how_many_O_each_has)": "Zn at 2.13 Å (5 O)", "Bader_charge_e": -1.25}], "hydrogen": [{"nearest_O_Å": 0.996, "next_O_Å": 1.68, "between_those_O_Å": 2.58, "nearest_O's_metals": "Zn at 2.13 Å (5 O)", "other_H_Å": 1.515, "Bader_charge_e": 0.63}, {"nearest_O_Å": 0.986, "next_O_Å": 1.81, "between_those_O_Å": 2.77, "nearest_O's_metals": "Zn at 2.13 Å (5 O)", "other_H_Å": 1.515, "Bader_charge_e": 0.61}], "from_the_chosen_site_Å": 3.04, "film's_change": {"furthest_move": "Zn by 0.22 Å"}, "its_own_atoms'_wavenumbers_cm⁻¹": [3345, 3137, 1670, 991, 821, 610, 348, 235, 215], "formation_energy_eV": {"r²SCAN": -0.83, "HSE06": -0.51, "DD-PBE0": -0.54, "HISS": -0.58, "HSE06, relaxed": -0.51}, "to_add_for_a_free_energy_eV": {"against": "0.01 bar of H₂O", "100 °C": 0.85}}}], "two_hydroxyls_over_the_whole_molecule_eV": {"r²SCAN": -0.19, "HSE06": -0.26, "DD-PBE0": -0.31, "HISS": -0.36, "HSE06, relaxed": -0.26}, "notes": ["At charge 0, the film doesn't go back once the defect is undone, but in r²SCAN stays 0.11 eV over where it began."], "note_on_the_runs": "A run of rough relaxations has up to four, with the time of all and the steps of the longest.", "run_times": ["rough r²SCAN relaxations of a search, in our DFT code, 48 runs (162 to 165 atoms): 54 to 1,178 s each on 4 vCPUs (AMD EPYC, Intel Xeon).", "relaxations with a learned potential, and not DFT (165 atoms): 6 s on one shared H100.", "r²SCAN relaxation and single point, in our DFT code, 4 runs (162 to 165 atoms): 176 to 196 s each on 8 vCPUs (AMD EPYC).", "single points in HSE06, DD-PBE0, HISS, with the search for lower states, in our DFT code, 3 runs (162 to 165 atoms): 45 to 64 s each on one H100.", "HSE06 relaxation and single point, in our DFT code, 3 runs (162 to 165 atoms): 22 to 27 s each on one H100.", "r²SCAN force constants by finite differences, in our DFT code, 3 runs (162 to 165 atoms): 264 to 646 s each on 8 vCPUs (AMD EPYC, Intel Xeon).", "the molecule H₂O in each method, with its modes, in our DFT code (3 atoms): 168 s on 8 vCPUs (AMD EPYC).", "single points in r²SCAN, HSE06, DD-PBE0, HISS, with the search for lower states, in our DFT code (162 atoms): 117 s on one H100.", "single points in HSE06, with the search for lower states, in our DFT code (162 atoms): 39 s on one H100."]}